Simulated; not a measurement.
{"formula": "BaMgCr2O8", "space_group": "P-3m1", "property": "band gap under pressure", "method": {"name": "r²SCAN, from cells of slightly less and more volume with the shape and atoms relaxed, at 0 K", "program": "dft", "known_error": "In our tests of r²SCAN on nine mostly stiff crystals without moments, the gap's dE/d ln V was on average 1.0 eV from the measured one and its dE/dP 7 meV per GPa, though a soft crystal's error per GPa can be many times that."}, "notes": ["The remaining notes are on the crystal's structure and ground state.", "In a chromate or an alkali metal's vanadate, the gap in r²SCAN can be too wide, as four were by 15 to 23% in our tests."], "caution": "Some of these results are doubtful; see the notes after them.", "structure": {"cell": {"a": 5.441, "c": 7.231}, "sites": [["Ba", "1a", 0, 0, 0], ["Mg", "1b", 0, 0, 0.5], ["Cr", "2d", "1/3", "2/3", 0.2488], ["O", "2d", "1/3", "2/3", 0.0237], ["O", "6i", 0.1681, 0.8319, 0.3195]], "relaxed_in": "r²SCAN", "starting_structure": "a calculated one from the Alexandria database"}, "values": {"gap_slope_with_pressure_meV_per_GPa": 4.4, "gap_slope_with_log_volume_eV": -0.28, "least_direct_gap_slope_with_log_volume_eV": -0.28, "hydrostatic_bulk_modulus_GPa": 63.1}, "ground_state": {"method": "r²SCAN", "program": "dft", "energy_above_hull_meV_per_atom": 5, "band_gap_eV": 2.87, "magnetic_order": "none"}, "notes_on_the_results": {"notes": ["With 2% less and more volume (steps of 0.02 in ln V), and the shape and atoms relaxed, the pressure changes by +1.33 and −1.20 GPa, which is a bulk modulus of 63.1 GPa. Each 1% of volume changes a by 0.24% and c by 0.51%.", "The r²SCAN gap changes by +6 meV when squeezed and by −5 meV when stretched, so dE/d ln V is −0.28 eV and dE/dP is 4.4 meV per GPa.", "The gap stays direct, so the least direct gap has nearly the same slope.", "A slope of under 1 eV in the volume is within the method's error, so even its sign is unsure."]}, "run_times": {"this_property": ["r²SCAN relaxation in a fixed cell, 5 runs (12 atoms, 240 k-points): from 8 s (1 step) to 16 s (5 steps) on 16 vCPUs (AMD EPYC), summing to 56 s.", "r²SCAN single point with band energies, 3 runs (12 atoms, 72 k-points, bands at 29 k-points): 10 to 12 s each on 4 vCPUs (AMD EPYC), summing to 33 s.", "Together these used 17 vCPU-minutes."]}}